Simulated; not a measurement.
{"formula": "Ca4N2HBr", "space_group": "R-3m", "property": "effective masses", "method": {"name": "r²SCAN without spin–orbit coupling or phonons, as the bare bands' conductivity masses, averaged over each edge's carriers at 300 K", "program": "The DFT code and BoltzTraP2 26.3.1", "known_error": "We have no test on bands as narrow as its holes', whose masses depend strongly on the functional, and whose real carriers often hop as small polarons, while in our tests the electrons' masses of 12 semiconductors were 8% off HSE06's."}, "notes": ["A carrier's mass is the harmonic mean over directions.", "The distance to the next band is the least at one k-point, among the states within 0.1 eV of the edge.", "Values are capped at 50 mₑ. A heavier mass is only rough, and the interpolation's noise can make it far too light.", "Coordinates of k are in the reciprocal axes of the conventional cell.", "The remaining notes are on the crystal's structure and ground state.", "The gap in r²SCAN is typically 20 to 30% too narrow, by our tests."], "structure": {"cell": {"a": 3.636, "c": 38.028}, "sites": [["Ca", "6c", 0, 0, 0.1079], ["Ca", "6c", 0, 0, 0.3768], ["N", "6c", 0, 0, 0.2576], ["H", "3a", 0, 0, 0], ["Br", "3b", 0, 0, 0.5]], "relaxed_in": "r²SCAN", "starting_structure": "a calculated one, made by putting other elements into a structure from the Materials Project or the Crystallography Open Database and relaxing it with the learned potential PET-OMat"}, "values": {"electron_mass_mₑ": 0.94, "electron_masses_by_direction_mₑ": {"in the ab plane": 0.86, "along c": 1.1}, "electron_density_of_states_mass_mₑ": 2.1, "effective_density_of_conduction_states_at_300_K_per_cm3": 7.5e+19, "conduction_bottom_at": "zone-boundary point k = (0.5, 0, 0.5)", "distance_to_the_next_conduction_band_eV": 0.28, "hole_mass_mₑ": 6.8, "hole_masses_by_direction_mₑ": {"in the ab plane": 4.6, "along c": "over 50"}, "hole_density_of_states_mass_mₑ": 25, "effective_density_of_valence_states_at_300_K_per_cm3": 3.1e+21, "valence_top_at": "zone-boundary point k = (0.5, 0, 0.5)", "distance_to_the_next_valence_band_eV": 0.0}, "ground_state": {"method": "r²SCAN", "program": "dft", "energy_above_hull_meV_per_atom": 7, "magnetic_order": "none"}, "notes_on_the_results": {"notes": ["Holes, whose edge lies at the zone-boundary point k = (0.5, 0, 0.5): 4.61 mₑ in the ab plane and 160 along c, with a harmonic mean of 6.82. Their density-of-states mass, with all bands and valleys, is 24.6 mₑ. At the edge's own wavevector, the next band lies 0.03 eV lower. Among the states within 0.1 eV of the edge, that vertical distance falls to zero."]}, "run_times": {"this_property": ["r²SCAN single point with band energies (8 atoms, 100 k-points, bands at 49 k-points): 8 s on 4 vCPUs (Intel Xeon).", "r²SCAN single point with band energies, 4 runs (8 atoms, 100 k-points): from 9 s (bands at 270 k-points) to 12 s (bands at 320 k-points) on 16 vCPUs (Intel Xeon), summing to 41 s.", "BoltzTraP2, band interpolation and Boltzmann transport (8 atoms, 6 bands, 531 irreducible k-points): 6 s on 4 vCPUs (AMD EPYC).", "Together these used 12 vCPU-minutes."]}}